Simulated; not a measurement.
{"material": "amorphous Si₄₁B₃₄Ca₂₅ oxide", "nominal_atomic_percent": {"B": 13.18, "Ca": 9.69, "O": 61.24, "Si": 15.89}, "how_its_cells_were_made": "The learned potential PET-MAD-S 1.6 cooled 6 melts of about 101 atoms (starting temperature 3900 to 4300 K) at 110 to 120 K/ps, with its pressure corrected to DFT's, to 45% of their starting temperature, and then to 300 K in a few ps. VASP, in r²SCAN+rVV10 without spin, then relaxed each glass's atoms and volume at 0 K. Springs kept the hot anions from pairing. So fast a quench leaves more disorder than a real glass has, and the composition may really crystallise or unmix.", "cell": "Number 1 of 6. One cell's values scatter about the glass's.", "atoms_in_the_cell": {"B": 14, "Ca": 10, "O": 63, "Si": 16}, "structure": {"method": "A learned potential's quench, last relaxed in r²SCAN+rVV10 by our DFT code.", "cubic_cell_side_angstrom": 11.088, "positions_angstrom": {"B": [[3.71, 0.83, 3.08], [8.85, 6.55, 9.42], [9.49, 9.81, 2.24], [6.55, 4.72, 4.99], [3.76, 6.8, 8.19], [0.7, 7.44, 2.11], [2.06, 10.24, 6.25], [9.14, 2.61, 0.94], [9.57, 3.12, 8.71], [7.83, 6.23, 3.47], [5.63, 10.15, 3.15], [0.29, 1.0, 7.08], [3.05, 5.44, 10.18], [2.53, 0.91, 1.07]], "Ca": [[0.63, 0.42, 3.91], [1.09, 4.75, 3.75], [6.97, 2.78, 7.05], [7.22, 9.11, 8.62], [2.35, 1.21, 9.5], [6.01, 1.11, 0.67], [3.01, 2.56, 5.93], [7.93, 1.09, 3.44], [9.23, 5.69, 6.91], [11.03, 5.42, 10.91]], "O": [[3.75, 5.69, 8.93], [2.18, 9.27, 10.03], [8.35, 6.14, 2.22], [8.7, 3.88, 8.07], [2.06, 2.75, 7.95], [1.28, 6.77, 5.32], [6.14, 10.65, 4.37], [6.23, 2.24, 2.65], [0.36, 8.11, 3.28], [1.11, 0.33, 6.22], [1.11, 2.58, 4.56], [4.0, 1.86, 3.95], [3.86, 10.7, 8.62], [4.33, 3.99, 2.46], [6.41, 4.79, 0.88], [0.61, 6.11, 1.97], [6.71, 10.43, 2.1], [7.6, 0.99, 5.83], [2.44, 0.88, 2.47], [8.46, 6.2, 10.77], [10.87, 3.56, 9.07], [6.95, 10.26, 10.61], [10.31, 4.32, 5.16], [2.76, 4.69, 5.3], [0.2, 0.58, 8.4], [9.87, 1.76, 4.12], [4.49, 10.94, 2.68], [10.11, 10.97, 10.54], [1.23, 5.24, 7.44], [1.89, 4.51, 9.94], [10.3, 8.36, 5.56], [3.39, 6.77, 6.87], [2.38, 6.66, 10.67], [1.32, 0.62, 0.42], [8.33, 7.16, 4.35], [7.95, 7.04, 8.55], [10.46, 10.79, 2.01], [7.87, 9.3, 5.82], [8.82, 9.18, 1.26], [9.16, 9.7, 3.59], [1.63, 9.5, 5.04], [3.59, 1.23, 0.35], [4.08, 8.07, 8.67], [1.98, 9.4, 7.4], [1.1, 8.31, 1.1], [8.86, 10.47, 8.22], [10.14, 6.32, 9.11], [3.38, 10.87, 6.06], [9.14, 1.88, 9.18], [4.83, 1.7, 7.25], [5.6, 3.66, 4.87], [6.37, 8.09, 0.91], [9.01, 4.0, 0.82], [10.5, 2.2, 0.91], [3.92, 4.83, 0.05], [8.21, 1.69, 1.09], [5.26, 8.77, 3.15], [10.62, 2.04, 6.64], [4.65, 6.45, 2.04], [7.19, 4.87, 6.13], [6.82, 5.38, 3.8], [3.74, 8.61, 0.91], [5.87, 10.33, 7.01]], "Si": [[6.93, 10.65, 5.77], [9.74, 0.37, 9.03], [5.12, 2.99, 3.46], [7.23, 9.47, 0.87], [4.98, 7.99, 1.77], [10.79, 0.62, 0.67], [3.0, 9.29, 8.64], [7.96, 5.28, 0.88], [4.51, 0.15, 7.18], [8.89, 8.61, 4.8], [4.84, 5.03, 1.31], [0.69, 8.19, 4.86], [2.39, 8.16, 0.14], [1.26, 4.01, 8.52], [10.66, 2.75, 5.12], [2.23, 5.82, 6.28]]}}, "density": {"method": "The volume that VASP's r²SCAN+rVV10 gave after the learned potential's quench.", "known_error": "It was 4% from the measured density (root mean square) in 45 oxide glasses and dense films.", "g_per_cm3": 2.45}, "thermal_conductivity": {"method": "Calculated by the harmonic theory of Allen and Feldman, in r²SCAN+rVV10 without spin, by our plane-wave PAW DFT code. That relaxed the cell's atoms again at its volume, to 0.003 eV/Å, and found its force constants by perturbation theory, at 500 eV and Γ. They were interpolated to 4×4×4 wavevectors, with the long-ranged forces of the Born charges. A mode's diffusivity sums its couplings to the others by the heat flux, and we gave that sum's delta function a Gaussian's standard deviation of 1.5 meV, which is four spacings of the lower half of the modes. The modes have Bose–Einstein statistics, and the structure is frozen at every temperature. Anharmonicity, the long free paths of sound waves, any electrons' heat and a film's interfaces are left out.", "known_error": "It usually reads low, and it failed its check on films. For about 55 bulk oxide glasses at room temperature, it gave a median 0.8 of the measured value, and 0.65 to 1.1 for eight in ten. About a quarter of those were measured as diffusivities, which we multiplied by our own heat capacities. For 19 oxide and nitride films the median was 0.8 too, but that range was 0.5 to 1.6, and it predicted the changes between one laboratory's films no better than assuming none. In–Zn and In–Ga–Zn oxides read 0.45 to 0.75, and no oxide of Hf or Zr could be checked. Other temperatures are nearly unchecked, and the cold values can be much lower still, as Si₃N₄'s was at 100 K.", "at_300_k_w_per_m_k": 0.728, "along_x_y_and_z_at_300_k_w_per_m_k": [0.686, 0.721, 0.776], "by_temperature_w_per_m_k": {"100 K": 0.392, "150 K": 0.525, "200 K": 0.615, "250 K": 0.679, "300 K": 0.728, "400 K": 0.796, "500 K": 0.84, "600 K": 0.869}}, "dielectric_response": {"method": "Perturbation theory in r²SCAN+rVV10 by our DFT code, on a shifted 2×2×2 mesh, with the ions' part from the harmonic modes at Γ. One soft mode can dominate that part in a cell.", "known_error": "These weren't themselves checked against measurements. In 356 oxide cells both constants were a median 2% above those of a method in VASP, whose static constant erred by about 25% against measured oxides. That one was 1.6 to 1.8 times too high for five of nine films with much La or Zr, and only 0.4 to 0.6 of the four highest measured constants, those of Nb₂O₅, SrTa₂O₆, LaLuO₃ and a bismuth borate.", "electronic_dielectric_constant": 2.42, "static_dielectric_constant": 6.3, "mean_born_charges_e": {"B": 2.24, "Ca": 2.33, "O": -1.67, "Si": 3.14}}, "run_times": ["r²SCAN+rVV10 relaxation, perturbation theory with a field and Allen–Feldman sums in our DFT code (103 atoms): 423 s on 16 vCPUs (AMD EPYC)."]}